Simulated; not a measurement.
{"formula": "BiB2O4(OH)", "space_group": "P3_1", "property": "large polarons", "method": {"name": "r²SCAN, by Fröhlich's model and Feynman's solution of it, from the band masses, the Born charges and the vibrations at Γ", "program": "dft", "known_error": "In our tests on six simple semiconductors and halides, the electrons' coupling lay within 20% of the value that follows from measurements in five (listed by Devreese, arXiv:cond-mat/0004497) and was half of it in CuCl (whose measured phonon we took from memory), and holes, edges of d or f bands and compounds of Pb, Bi or Po weren't tested."}, "notes": ["Spin–orbit coupling is left out. Where an edge is made of the levels of Bi, other than s levels, it can change that carrier's mass severalfold, and the other values change with the mass.", "Masses are in electron masses, at the polar phonons' energy from each band edge, and α is the Fröhlich coupling. The model leaves out short-range forces, which can trap a carrier whatever its α.", "The remaining notes are on the crystal's structure and ground state.", "With spin–orbit coupling a gap in r²SCAN is usually too narrow, so it needn't be nearer the real one than the gap without."], "structure": {"cell": {"a": 6.688, "c": 6.681}, "sites": [["Bi", "3a", 0.0505, 0.4328, 0], ["H", "3a", 0.5681, 0.2388, 1.0093], ["B", "3a", 0.1105, 0.103, 0.402], ["B", "3a", 0.3899, 0, 0.2156], ["O", "3a", 0.0125, 0.0677, 0.9293], ["O", "3a", 0.1335, 0.3353, 0.4081], ["O", "3a", 0.144, 0.5765, 0.6929], ["O", "3a", 0.3405, 0.1487, 0.3438], ["O", "3a", 0.5455, 0.3968, 0.7694]], "relaxed_in": "r²SCAN", "starting_structure": "a calculated one from the Materials Cloud three-dimensional crystals database, as copied in the data set Massive Atomic Diversity"}, "values": {"electron_frohlich_coupling": 4.09, "electron_polaron_binding_meV": 230, "electron_polaron_mass_m_e": 3.9, "hole_frohlich_coupling": 6.29, "hole_polaron_binding_meV": null, "hole_polaron_mass_m_e": null, "mean_longitudinal_polar_phonon_meV": 53}, "ground_state": {"method": "r²SCAN", "program": "dft", "energy_above_hull_meV_per_atom": 5, "magnetic_order": "none"}, "notes_on_the_results": {"notes": ["ε∞ is 3.92 and ε₀ is 19.8, and 1/ε∞ − 1/ε₀, as a mean over directions, is 0.204. The longitudinal polar modes that screen most lie between 24 and 142 meV. One mean stands for them only roughly.", "Electrons, at L: the conductivity mass is 1.3, and α uses ⟨√m⟩² = 1.3. Summed over the polar modes, α is 4.09, and with a mean phonon of 53 meV the length √(ħ/2mω) is 7.4 Å. The polaron is bound by 230 meV, and its mass is 3.9. With the band's anisotropy, the coupling adds to the polaron's mass, to first order, as α = 4.50 would in a round band. By direction and band, the masses run from about 0.71 to 2.3 or more, so one mass stands for them only roughly.", "Holes, at M: the conductivity mass is 2.3, and α uses ⟨√m⟩² = 3.1. Summed over the polar modes, α is 6.29, and with a mean phonon of 53 meV the length √(ħ/2mω) is 4.8 Å. The polaron is bound by 377 meV, and its mass is 55. With the band's anisotropy, the coupling adds to the polaron's mass, to first order, as α = 9.30 would in a round band. By direction and band, the masses run from about 1.0 to 33 or more, so one mass stands for them only roughly. The polaron's binding and mass count as no value, since so strongly coupled a carrier may well trap itself and hop, which a large polaron's model doesn't describe.", "Each band within 0.12 eV of an edge is calculated out to 0.4 Å⁻¹ from it, and interpolated smoothly between the calculated directions. The conductivity mass is from the carriers' mean squared speed in those bands, by Boltzmann's weights. Their kT is set to two fifths of the phonons' energy, so that a parabolic band's current would be carried at that energy.", "For the coupling and the range of masses, a band is taken as a parabola in each direction, which understates α and the polaron's mass where it flattens further out. Where it doesn't reach the phonons' energy, the parabola is fitted where it comes nearest to that, and is rough. In the coupling, a split-off band counts by its Boltzmann factor at 300 K, or is left out if it's over 0.04 eV away and flat in some direction. A polaron's mass is the conductivity mass times the factor that Feynman's whole solution gives for the ellipsoid that best fits its band.", "The remaining notes are on the crystal's structure and ground state.", "Without spin–orbit coupling, a wide gap in r²SCAN of an oxide of Bi is typically within about 10% of the measured edge of absorption."]}, "run_times": {"this_property": ["r²SCAN DFPT Γ-point phonons, permittivity and Born charges with their ground state (27 atoms, 4×4×4 k-mesh, further k-points of its own for the field's response): 65 s on 16 vCPUs (AMD EPYC).", "r²SCAN single point with band energies, 3 runs (27 atoms, 4×4×4 k-mesh): from 9 s (bands at 15 k-points) to 39 s (bands at 189 k-points) on 16 vCPUs (AMD EPYC), summing to 80 s.", "r²SCAN single point with band energies, 2 runs (27 atoms, 4×4×4 k-mesh, bands at 7 k-points): 14 to 15 s each on 4 vCPUs (AMD EPYC).", "Together these used 41 vCPU-minutes."]}}